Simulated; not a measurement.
{"formula": "La2YRh4As3", "space_group": "P-4m2", "property": "relaxed structure and formation energy", "method": {"name": "r²SCAN", "program": "dft", "known_error": "On compounds other than oxides and halides in our tests, it missed measured formation enthalpies by 0.06 eV per atom and volumes by 1.6% on average. Its competing phases and elements may have used any of our builds. Put on one zero, their energies agreed within 0.13 meV per atom in nine of ten, but about one magnetic run in fifty ended in another state."}, "notes": ["A learned potential took the relaxation's first steps, and DFT finished it. No distortion of lower symmetry was looked for, except any that an order of spins or orbitals brings, so the crystal may be unstable against one.", "The hull is built from a list of measured and predicted phases of these elements, in the same method. Most of those were relaxed by a learned potential and then loosely by DFT, which in a few left the potential's cell as it was.", "In our tests the cohesive energies of 22 transition metals missed by 0.4 eV per atom on average, and a compound carries its elements' errors in proportion.", "The states at the Fermi level are averaged over about 0.1 eV.", "A label such as Rh1 counts that element's sites, in the structure's order.", "Our list of phases has no other structure of this formula, so none was compared."], "values": {"formation_energy_eV_per_atom": -1.083, "energy_above_hull_meV_per_atom": 88, "cohesive_energy_eV_per_atom": 5.32, "band_gap_eV": 0.0, "states_at_fermi_level_per_eV_per_atom": 0.53, "unenhanced_sommerfeld_coefficient_mJ_per_K2_per_mol_of_atoms": 1.24, "density_g_per_cm3": 8.46, "volume_Å3_per_atom": 19.69, "magnetic_order": "none", "dimensions_of_bonding": 3, "is_polar": false, "nearest_neighbours_Å": {"Rh–As": 2.45, "Y–Rh": 2.78, "La–As": 3.16}, "neighbours": {"La": "6 As (4 at 3.16 and 2 at 3.74 Å), 8 Rh (4 at 3.19 and 4 at 3.34 Å) and 2 Y at 3.74 Å [1 more As at 4.05 Å]", "Y": "4 Rh at 2.78 Å, 4 As at 2.93 Å and 4 La at 3.74 Å", "Rh1 and Rh2": "4 As at 2.52 Å, 4 Rh at 2.93 Å and 4 La at 3.34 Å [RhAs₄ tetrahedron]", "Rh3": "3 As (1 at 2.45 and 2 at 2.78 Å), 2 Y at 2.78 Å and 4 La at 3.19 Å", "As1": "4 Rh at 2.78 Å, 4 Y at 2.93 Å and 4 La at 3.74 Å", "As2": "5 Rh (1 at 2.45 and 4 at 2.52 Å) and 4 La at 3.16 Å"}, "lowest_mixture_of_other_formulas": [{"formula": "LaRhAs", "space_group": "I4_1md", "share_of_atoms": 0.525, "formation_energy_eV_per_atom": -1.285, "structure_is_from": "the Materials Project"}, {"formula": "Y3Rh7As4", "space_group": "C2/m", "share_of_atoms": 0.35, "formation_energy_eV_per_atom": -0.99, "structure_is_from": "Alexandria"}, {"formula": "YRh2", "space_group": "Fd-3m", "share_of_atoms": 0.075, "formation_energy_eV_per_atom": -0.774, "structure_is_from": "the Materials Project"}, {"formula": "LaAs", "space_group": "Fm-3m", "share_of_atoms": 0.05, "formation_energy_eV_per_atom": -1.838, "structure_is_from": "the Materials Project"}], "energy_above_that_mixture_meV_per_atom": 88}, "structure": {"cell": {"a": 4.144, "c": 11.469}, "sites": [["La", "2g", 0, 0.5, 0.2716], ["Y", "1a", 0, 0, 0], ["Rh", "1c", 0.5, 0.5, 0.5], ["Rh", "1d", 0, 0, 0.5], ["Rh", "2g", 0, 0.5, 0.8379], ["As", "1b", 0.5, 0.5, 0], ["As", "2g", 0, 0.5, 0.6243]], "relaxed_in": "r²SCAN", "before_relaxation": {"source": "a calculated one from the Alexandria database", "space_group": "P-4m2", "cell": {"a": 4.163, "c": 11.548}, "sites": [["La", "2g", 0, 0.5, 0.2716], ["Y", "1a", 0, 0, 0], ["Rh", "1c", 0.5, 0.5, 0.5], ["Rh", "1d", 0, 0, 0.5], ["Rh", "2g", 0, 0.5, 0.8376], ["As", "1b", 0.5, 0.5, 0], ["As", "2g", 0, 0.5, 0.6248]]}}, "notes_on_the_results": {"notes": ["Through its 6 As, La shares faces with 2 La, edges with 2 La, 2 Y and 9 Rh, and corners with 8 La (La–As–La 134 to 136°), 4 Y and 10 Rh. Through its 4 As, Y shares edges with 4 La, 4 Y and 4 Rh, and corners with 8 La, 4 Y (Y–As–Y 180°) and 8 Rh. Through their 4 As, Rh1 and Rh2 each share edges with 4 La and 4 Rh, and corners with 8 La and 8 Rh (Rh–As–Rh 111 to 125°). Through its 3 As, Rh3 shares edges with 5 La and 2 Y, and corners with 2 La, 4 Y and 10 Rh (Rh–As–Rh 96 to 125°).", "The formation energy is relative to double hcp La, hcp Y (ferromagnetic in r²SCAN, unlike the real metal; the moments lower that metal by about 40 meV per Y atom), fcc Rh and black As (not its usual form).", "No lower state came from starting with parallel or opposed spins."]}, "run_times": {"relaxation_and_ground_state": ["The learned potential PET-MAD, first guess at the structure, which DFT may not use (10 atoms): 11 s on 4 vCPUs (AMD EPYC).", "r²SCAN single point, 10 runs (10 atoms): from 19 s (256 k-points, light settings) to 62 s (243 k-points, spin-polarised, light settings) on 4 vCPUs (Intel Xeon), summing to 5.7 min.", "r²SCAN single point, 3 runs (20 atoms, spin-polarised, light settings): from 38 s (108 k-points) to 64 s (98 k-points) on 16 vCPUs (Intel Xeon), summing to 2.7 min.", "r²SCAN relaxation (10 atoms, 196 k-points, 5 steps): 42 s on 4 vCPUs (Intel Xeon).", "r²SCAN single point with band energies (10 atoms, 256 k-points, bands at 121 k-points): 11 s on 16 vCPUs (AMD EPYC).", "Together these used 72 vCPU-minutes."]}}